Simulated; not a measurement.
{"series": "A free film of a compound in the phase polar orthorhombic (Pca2₁) with (111) faces, 5 layers of cations thick, at its crystal's own lattice, with 1 × (3 O replaced by 2 N) on each face of the cell", "what_changes": "the compound", "about": "These values are gathered from the members' own records, and the series may have further members that aren't given here. A pair of members is compared in the methods that have both. The methods disagree on it if two put it in opposite orders, each by more than any stated margin, and it's otherwise too close to tell if one is within that margin. Signs are counted likewise. A percentage is null where the mean size is within the margin. Agreement between methods doesn't show that they're right.", "quantities": [{"quantity": "the film's energy over the compound's usual crystal, against free NH3 and H2O at 0 K, in meV per cation", "methods_and_checks": ["Single points, in VASP unless another code is named, on r²SCAN+rVV10 structures that the learned potential PET-MAD searched, at 0 K with static nuclei. One-shot HSE06 is HSE06's energy and levels on r²SCAN+rVV10's orbitals, without self-consistency. It hasn't been checked against measurements. A search with twice the effort, from another seed, found a lower form, by over 0.02 J/m², in 3 of 34 films with an ending or moved ions that keep their phase. The largest gain was 0.09 J/m², or 8% of their mean surface energy. The records give the forms so found, but a film with no such start may have missed as much."], "members": [{"member": "HfO2", "note": "Its faces have over 11 μC/cm² of uncancelled charge.", "r²SCAN+rVV10": 1054.5, "r²SCAN": 987.3, "PBEsol": 907.4, "LDA": 1005.8, "one-shot HSE06": 907.0}, {"member": "ZrO2", "note": "Its faces have over 11 μC/cm² of uncancelled charge.", "r²SCAN+rVV10": 982.7, "r²SCAN": 919.9, "PBEsol": 855.8, "LDA": 952.8, "one-shot HSE06": 860.3}, {"member": "Hf0.5Zr0.5O2", "note": "Its faces have over 11 μC/cm² of uncancelled charge.", "r²SCAN+rVV10": 1015.0, "r²SCAN": 950.1, "PBEsol": 878.7, "LDA": 976.1, "one-shot HSE06": 881.1}], "agreement": {"margin": 3.0, "all methods": {"on_each_member's_sign": {"agree": 3, "disagree": 0}, "on_each_pair's_order": {"agree": 3, "disagree": 0}}, "r²SCAN against r²SCAN+rVV10": {"on_each_member's_sign": {"agree": 3, "disagree": 0}, "on_each_pair's_order": {"agree": 3, "disagree": 0}, "mean_difference": -65.0, "mean_absolute_difference_as_percent_of_the_mean_size": 6.4, "mean_absolute_difference_in_changes_between_members_as_percent_of_their_mean_size": 6.1}, "PBEsol against r²SCAN+rVV10": {"on_each_member's_sign": {"agree": 3, "disagree": 0}, "on_each_pair's_order": {"agree": 3, "disagree": 0}, "mean_difference": -137.0, "mean_absolute_difference_as_percent_of_the_mean_size": 13.4, "mean_absolute_difference_in_changes_between_members_as_percent_of_their_mean_size": 28.1}, "LDA against r²SCAN+rVV10": {"on_each_member's_sign": {"agree": 3, "disagree": 0}, "on_each_pair's_order": {"agree": 3, "disagree": 0}, "mean_difference": -39.2, "mean_absolute_difference_as_percent_of_the_mean_size": 3.8, "mean_absolute_difference_in_changes_between_members_as_percent_of_their_mean_size": 26.2}, "one-shot HSE06 against r²SCAN+rVV10": {"on_each_member's_sign": {"agree": 3, "disagree": 0}, "on_each_pair's_order": {"agree": 3, "disagree": 0}, "mean_difference": -135.0, "mean_absolute_difference_as_percent_of_the_mean_size": 13.2, "mean_absolute_difference_in_changes_between_members_as_percent_of_their_mean_size": 35.0}}}, {"quantity": "the film's gap, in eV", "methods_and_checks": ["Single points, in VASP unless another code is named, on r²SCAN+rVV10 structures that the learned potential PET-MAD searched, at 0 K with static nuclei. One-shot HSE06 is HSE06's energy and levels on r²SCAN+rVV10's orbitals, without self-consistency. The crystals' ionisation energies in HSE06, one-shot or self-consistent, against 9 from photoemission on oxides and GaN: 7% off on average (our mark is 10%), and 3 are too large in size; the changes between them are 71% off (mark 50%), and 24 of 27 go the right way. This missed our marks. A search with twice the effort, from another seed, found a lower form, by over 0.02 J/m², in 3 of 34 films with an ending or moved ions that keep their phase. The largest gain was 0.09 J/m², or 8% of their mean surface energy. The records give the forms so found, but a film with no such start may have missed as much. One-shot gaps are wider than self-consistent ones by 10% in TiO2, 32% in CeO2, and within 5% of them in our other compounds that had both."], "members": [{"member": "HfO2", "note": "Its faces have over 11 μC/cm² of uncancelled charge.", "r²SCAN+rVV10": 2.73, "one-shot HSE06": 3.62}, {"member": "ZrO2", "note": "Its faces have over 11 μC/cm² of uncancelled charge.", "r²SCAN+rVV10": 2.88, "one-shot HSE06": 3.9}, {"member": "Hf0.5Zr0.5O2", "note": "Its faces have over 11 μC/cm² of uncancelled charge.", "r²SCAN+rVV10": 2.76, "one-shot HSE06": 3.75}], "agreement": {"margin": 0.05, "one-shot HSE06 against r²SCAN+rVV10": {"on_each_member's_sign": {"agree": 3, "disagree": 0}, "on_each_pair's_order": {"agree": 2, "disagree": 0, "too_close_to_tell": 1}, "mean_difference": 0.967, "mean_absolute_difference_as_percent_of_the_mean_size": 34.6, "mean_absolute_difference_in_changes_between_members_as_percent_of_their_mean_size": 86.7}}}, {"quantity": "the energy of the change from the bare film, against free NH3 and H2O at 0 K, in eV for each (3 O replaced by 2 N)", "methods_and_checks": ["Single points, in VASP unless another code is named, on r²SCAN+rVV10 structures that the learned potential PET-MAD searched, at 0 K with static nuclei. One-shot HSE06 is HSE06's energy and levels on r²SCAN+rVV10's orbitals, without self-consistency. It hasn't been checked against measurements. A search with twice the effort, from another seed, found a lower form, by over 0.02 J/m², in 3 of 34 films with an ending or moved ions that keep their phase. The largest gain was 0.09 J/m², or 8% of their mean surface energy. The records give the forms so found, but a film with no such start may have missed as much."], "members": [{"member": "HfO2", "note": "Its faces have over 11 μC/cm² of uncancelled charge.", "r²SCAN+rVV10": 5.154, "r²SCAN": 5.046, "PBEsol": 4.487, "LDA": 4.894, "one-shot HSE06": 4.548}, {"member": "ZrO2", "note": "Its faces have over 11 μC/cm² of uncancelled charge.", "r²SCAN+rVV10": 4.942, "r²SCAN": 4.848, "PBEsol": 4.348, "LDA": 4.746, "one-shot HSE06": 4.423}, {"member": "Hf0.5Zr0.5O2", "note": "Its faces have over 11 μC/cm² of uncancelled charge.", "r²SCAN+rVV10": 5.054, "r²SCAN": 4.95, "PBEsol": 4.41, "LDA": 4.822, "one-shot HSE06": 4.48}], "agreement": {"margin": 0.03, "all methods": {"on_each_member's_sign": {"agree": 3, "disagree": 0}, "on_each_pair's_order": {"agree": 3, "disagree": 0}}, "r²SCAN against r²SCAN+rVV10": {"on_each_member's_sign": {"agree": 3, "disagree": 0}, "on_each_pair's_order": {"agree": 3, "disagree": 0}, "mean_difference": -0.102, "mean_absolute_difference_as_percent_of_the_mean_size": 2.0, "mean_absolute_difference_in_changes_between_members_as_percent_of_their_mean_size": 6.6}, "PBEsol against r²SCAN+rVV10": {"on_each_member's_sign": {"agree": 3, "disagree": 0}, "on_each_pair's_order": {"agree": 3, "disagree": 0}, "mean_difference": -0.635, "mean_absolute_difference_as_percent_of_the_mean_size": 12.6, "mean_absolute_difference_in_changes_between_members_as_percent_of_their_mean_size": 34.4}, "LDA against r²SCAN+rVV10": {"on_each_member's_sign": {"agree": 3, "disagree": 0}, "on_each_pair's_order": {"agree": 3, "disagree": 0}, "mean_difference": -0.229, "mean_absolute_difference_as_percent_of_the_mean_size": 4.5, "mean_absolute_difference_in_changes_between_members_as_percent_of_their_mean_size": 30.2}, "one-shot HSE06 against r²SCAN+rVV10": {"on_each_member's_sign": {"agree": 3, "disagree": 0}, "on_each_pair's_order": {"agree": 3, "disagree": 0}, "mean_difference": -0.566, "mean_absolute_difference_as_percent_of_the_mean_size": 11.2, "mean_absolute_difference_in_changes_between_members_as_percent_of_their_mean_size": 41.0}}}, {"quantity": "the vacuum's level beside the polarisation's negative face, over that beside its positive one, in eV", "methods_and_checks": ["Single points, in VASP unless another code is named, on r²SCAN+rVV10 structures that the learned potential PET-MAD searched, at 0 K with static nuclei. One-shot HSE06 is HSE06's energy and levels on r²SCAN+rVV10's orbitals, without self-consistency. It hasn't been checked against measurements. A search with twice the effort, from another seed, found a lower form, by over 0.02 J/m², in 3 of 34 films with an ending or moved ions that keep their phase. The largest gain was 0.09 J/m², or 8% of their mean surface energy. The records give the forms so found, but a film with no such start may have missed as much."], "members": [{"member": "HfO2", "note": "Its faces have over 11 μC/cm² of uncancelled charge.", "r²SCAN+rVV10": 1.49, "r²SCAN": 1.49, "PBEsol": 1.35, "LDA": 1.34}, {"member": "ZrO2", "note": "Its faces have over 11 μC/cm² of uncancelled charge.", "r²SCAN+rVV10": 1.06, "r²SCAN": 1.06, "PBEsol": 0.96, "LDA": 0.96}, {"member": "Hf0.5Zr0.5O2", "note": "Its faces have over 11 μC/cm² of uncancelled charge.", "r²SCAN+rVV10": 1.29, "r²SCAN": 1.29, "PBEsol": 1.17, "LDA": 1.16}], "agreement": {"margin": 0.05, "all methods": {"on_each_member's_sign": {"agree": 3, "disagree": 0}, "on_each_pair's_order": {"agree": 3, "disagree": 0}}, "r²SCAN against r²SCAN+rVV10": {"on_each_member's_sign": {"agree": 3, "disagree": 0}, "on_each_pair's_order": {"agree": 3, "disagree": 0}, "mean_difference": 0.0, "mean_absolute_difference_as_percent_of_the_mean_size": 0.0, "mean_absolute_difference_in_changes_between_members_as_percent_of_their_mean_size": 0.0}, "PBEsol against r²SCAN+rVV10": {"on_each_member's_sign": {"agree": 3, "disagree": 0}, "on_each_pair's_order": {"agree": 3, "disagree": 0}, "mean_difference": -0.12, "mean_absolute_difference_as_percent_of_the_mean_size": 9.4, "mean_absolute_difference_in_changes_between_members_as_percent_of_their_mean_size": 9.3}, "LDA against r²SCAN+rVV10": {"on_each_member's_sign": {"agree": 3, "disagree": 0}, "on_each_pair's_order": {"agree": 3, "disagree": 0}, "mean_difference": -0.127, "mean_absolute_difference_as_percent_of_the_mean_size": 9.9, "mean_absolute_difference_in_changes_between_members_as_percent_of_their_mean_size": 11.6}}}, {"quantity": "the polar shift in the film's middle, as a percentage of the crystal's", "methods_and_checks": ["Single points, in VASP unless another code is named, on r²SCAN+rVV10 structures that the learned potential PET-MAD searched, at 0 K with static nuclei. One-shot HSE06 is HSE06's energy and levels on r²SCAN+rVV10's orbitals, without self-consistency. It hasn't been checked against measurements. A search with twice the effort, from another seed, found a lower form, by over 0.02 J/m², in 3 of 34 films with an ending or moved ions that keep their phase. The largest gain was 0.09 J/m², or 8% of their mean surface energy. The records give the forms so found, but a film with no such start may have missed as much."], "members": [{"member": "HfO2", "note": "Its faces have over 11 μC/cm² of uncancelled charge.", "r²SCAN+rVV10": 71.0}, {"member": "ZrO2", "note": "Its faces have over 11 μC/cm² of uncancelled charge.", "r²SCAN+rVV10": 60.0}, {"member": "Hf0.5Zr0.5O2", "note": "Its faces have over 11 μC/cm² of uncancelled charge.", "r²SCAN+rVV10": 72.0}]}]}